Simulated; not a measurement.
{"formula": "In5Bi", "space_group": "Cmmm", "property": "plasma frequency and Fermi velocity", "method": {"name": "r²SCAN", "program": "The DFT code and BoltzTraP2 26.3.1", "known_error": "In our tests on 28 metals, its plasma frequencies missed the measured ones by 13% in the median and were mostly too high, most of all in the magnets Fe and FeSn, at 1.7 and 2.6 times the measured."}, "notes": ["BoltzTraP2 interpolated the bands from 10897 irreducible k-points. The sums over the Fermi surface are at 300 K, without spin–orbit coupling. The plasma frequency is Drude's, unscreened. All electrons are taken to have one mean free path λ, which isn't calculated. Correlations that make electrons heavier are left out."], "structure": {"cell": {"a": 4.95, "b": 13.186, "c": 5.102}, "sites": [["In", "2a", 0, 0, 0], ["In", "4i", 0, 0.3311, 0], ["In", "4j", 0, 0.1676, 0.5], ["Bi", "2c", 0.5, 0, 0.5]], "relaxed_in": "r²SCAN", "starting_structure": "a calculated one from the Alexandria database"}, "values": {"plasma_frequency_eV": 7.04, "rms_fermi_velocity_1e5_m_per_s": 10.6, "resistivity_times_mean_free_path_1e-16_ohm_m2": 11.2, "lowest_plasma_frequency_eV": 6.76, "highest_plasma_frequency_eV": 7.33, "resistivity_times_mean_free_path_along_best_axis_1e-16_ohm_m2": 10.5, "resistivity_times_mean_free_path_along_worst_axis_1e-16_ohm_m2": 11.9}, "ground_state": {"method": "r²SCAN", "program": "dft", "energy_above_hull_meV_per_atom": 72, "magnetic_order": "none"}, "notes_on_the_results": {"notes": ["The plasma frequency is 7.33 eV along c, 7.02 along b and 6.76 along a, with a root mean square of 7.04. On their own k-mesh, these sums have 0.47 states per eV and atom at the Fermi level.", "The resistivity times λ is 10.5 × 10⁻¹⁶ Ω m² along c, 11.5 along b and 11.9 along a, with a harmonic mean of 11.2."]}, "run_times": {"this_property": ["r²SCAN single point with band energies (6 atoms, 270 k-points, bands at 92 k-points): 12 s on 4 vCPUs (AMD EPYC).", "r²SCAN single point with band energies, 14 runs (6 atoms, 270 k-points): from 7 s (bands at 216 k-points) to 37 s (bands at 2,724 k-points) on 16 vCPUs (AMD EPYC), summing to 4.2 min.", "BoltzTraP2, band interpolation and Boltzmann transport, 4 runs (6 atoms): from 13 s (7 bands, 216 irreducible k-points) to 28 s (7 bands, 1,454 irreducible k-points) on 4 vCPUs (AMD EPYC), summing to 72 s.", "BoltzTraP2, band interpolation and Boltzmann transport, 2 runs (6 atoms, 7 bands): 60 s (3,962 irreducible k-points) and 12 min (10,897 irreducible k-points) on 32 vCPUs (AMD EPYC).", "Together these used 8.2 vCPU-hours."]}}